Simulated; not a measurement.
{"formula": "SiC", "space_group": "P6_3mc", "property": "point defect", "of": {"defect": "As on Si's site", "site": ["Si", "2b", "1/3", "2/3", 0.8333]}, "method": {"name": "r²SCAN supercell at one k-point, searched from several starting structures in PBEsol, corrected for its size, and set against HSE06's band edges, with the energies of the states that are stable or nearly so from a larger supercell of 228 atoms", "program": "VASP 6.6.1, with our DFT code for the band edges and the permittivity, and pydefect 0.10.1 for the correction", "known_error": "Twenty donors' levels were 0.15 eV from measured ones on average, but the seven deeper than 0.1 eV were 0.4 off and the worst 1.4; formation energies were 0.5 eV off for Schottky and Frenkel pairs, nearly all in halides, and a like calculation of neutral oxygen vacancies was 0.8 eV off; those tests had no larger supercell."}, "notes": ["A DX centre isn't ruled out, since the search has missed that deep state of charge −1 in other such donors. Only the nearest neighbours are listed, so longer bonds may be left out. An element's sites are numbered in the order in which the structure lists them. HSE06 often makes so wide a gap too narrow, by a few tenths of an eV or, in the widest, by over 2 eV, so levels may lie further from one edge or both than is given, and one just inside the true gap may be missed. The edges' error also passes into the formation energies of charged states, and of those with a shallow or localised carrier.", "The remaining notes are on the crystal's structure and ground state.", "The gap in r²SCAN is typically 20 to 30% too narrow, by our tests."], "caution": "The crystal's structure or ground state is in some doubt; see the notes after the results.", "values": {"host_band_gap_eV": 2.92, "stable_charges": [1, 0], "further_charges_may_be_stable": true, "transition_levels": [{"charges": "+1/0", "above_valence_band_eV": 2.83, "below_conduction_band_eV": 0.08, "kind": "shallow donor"}], "formation_energy_with_fermi_level_at_valence_band_top_eV": {"+1": 0.1, "0": 2.94}, "formation_energy_with_fermi_level_in_mid_gap_eV": 1.56, "growth_for_these_energies": {"favours_the_defect": "most", "chemical_potentials_from_elements_at_0_K_eV": {"As": 0.0, "Si": -0.6}, "in_equilibrium_with": ["elemental As", "elemental C"]}}, "measured": ["Measured on SiC (4H, P63mc): defect level below the conduction band 127 meV (for As, donor, cubic site).", "Measured on SiC (4H, P63mc): defect level below the conduction band 67 meV (for As, donor, hexagonal site, Hall effect).", "Measured on SiC (4H, P63mc): defect level below the conduction band 127 meV, or 0.127 eV (for As, donor, cubic site).", "Measured on SiC (4H, P63mc): defect level below the conduction band 67 meV, or 0.067 eV (for As, donor, hexagonal site, Hall effect)."], "structure": {"cell": {"a": 3.078, "c": 15.106}, "sites": [["Si", "2a", 0, 0, 0], ["Si", "2b", "1/3", "2/3", 0.1668], ["Si", "2b", "1/3", "2/3", 0.8333], ["C", "2a", 0, 0, 0.3746], ["C", "2b", "1/3", "2/3", 0.0418], ["C", "2b", "1/3", "2/3", 0.7083]], "relaxed_in": "r²SCAN", "starting_structure": "a measured one from the Crystallography Open Database"}, "ground_state": {"method": "r²SCAN", "program": "our DFT code", "energy_above_hull_meV_per_atom": 0, "magnetic_order": "none"}, "notes_on_the_results": {"notes": ["Charges from +1 to −1 were calculated, in a supercell of 108 atoms whose images lie 9.2 Å apart. There, at one mean-value k-point, away from Γ, VASP relaxed 27 defect structures with PBEsol, and then, with r²SCAN, the best at each charge that the defect held. A relaxation stops, often at its first step in the second functional, once it is predicted to gain under 4 meV more in the first or 8 meV in the second, and that gain is counted. One that runs out of steps may have up to 50 meV left. The size correction (after Kumagai and Oba) uses a static permittivity of 9.8 to 10.2 by axis. Each of three sites of Si had its own search through the charges. The numbers here are for the site Si3, on which the defect costs least in r²SCAN, to within 0.05 eV, at a charge of +1.", "Aligned by the mean electrostatic potential, HSE06's valence-band top lies 0.49 eV below r²SCAN's, and its conduction-band bottom 0.03 eV above r²SCAN's, whose gap is 2.40 eV with the supercell's settings. Unless it is said below, a deep level stays put while those edges move, so its depth changes by that edge's shift.", "With r²SCAN, VASP also relaxed the states that are stable or nearly so in a larger supercell, of 228 atoms whose images lie 13.4 Å apart, and corrected them likewise. That changed their energies by −0.02 eV at +1 and −0.20 eV at 0. The results include those changes, while the structures and any other state's energy are the first cell's. Counting from the valence-band top, the first cell alone gave (+1/0) shallow, about 0.081 eV from the conduction-band bottom by a hydrogen-like model.", "The level (+1/0) is shallow: no deeper state of its electron was found by a search that began in PBEsol, and a hydrogen-like model with a calculated band mass of 0.58 free-electron masses binds it by roughly 0.081 eV.", "At a charge of +1, it has 4 C at 1.93 Å, where Si had 4 C at 1.89 Å.", "The levels on the other sites are only for information, and are from r²SCAN's energies in the first supercell, counted from HSE06's valence-band top. On Si2 it costs as much in mid-gap, and has (+1/0) shallow, about 0.081 eV from the conduction-band bottom by a hydrogen-like model. On Si1 it costs 0.02 eV more in mid-gap, and has (+1/0) shallow, about 0.081 eV from the conduction-band bottom by a hydrogen-like model.", "The remaining notes are on the crystal's structure and ground state.", "One structure of this formula that might lie lower, SiC (a second form in space group R3m, with 98 atoms in its primitive cell), went uncalculated, so the energy above the hull may be too low."]}, "run_times": {"this_property": ["Our DFT code, r²SCAN single point (12 atoms, 128 k-points): 3 s on 4 vCPUs (AMD EPYC).", "Our DFT code, HSE06 single point (12 atoms, 128 k-points): 12 s on 16 vCPUs (AMD EPYC).", "Our DFT code, r²SCAN single point with band energies (12 atoms, 200 k-points, bands at 4 k-points): 6 s on 4 vCPUs (AMD EPYC).", "Our DFT code, r²SCAN DFPT Γ-point phonons, permittivity and Born charges with their ground state (12 atoms, 128 k-points, 128-point k-mesh for the density and further k-points of its own for the field's response): 23 s on 16 vCPUs (AMD EPYC).", "pydefect, finite-size charge corrections, 29 runs: 1 to 5 s each on 4 vCPUs (AMD EPYC), summing to 1.7 min.", "Its runs, timed or not, include those on the perfect crystal, and any on an element, but not those behind its hull of competing phases."]}}